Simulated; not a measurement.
{"formula": "ErCuS2", "space_group": "Pnma", "property": "point defect", "of": {"defect": "Er on Cu's site"}, "method": {"name": "HSE06 supercell at one k-point, with the atoms held where r²SCAN left them after a search in PBEsol, and corrected for its size, with the 4f electrons of Er held in the core, as many as Er³⁺ has", "program": "VASP 6.6.1, with our DFT code for the band gap and the permittivities, and pydefect 0.10.1 for the correction", "known_error": "This sort of defect wasn't checked systematically, but donors' levels deeper than 0.1 eV were 0.3 eV from measured ones on average, and anion vacancies' 0.5 eV; any level at which the 4f shell of Er gains or loses an electron is missing, and so is any charge that needs one."}, "notes": ["Charges from +2 to −4 were calculated, in a supercell of 64 atoms whose images lie 10.0 Å apart. There, at one mean-value k-point, away from Γ, VASP relaxed 29 defect structures with PBEsol, and then, with r²SCAN, the best at each charge that the defect held. A relaxation stops, often at its first step in the second functional, once it is predicted to gain under 4 meV more in the first or 8 meV in the second, and that gain is counted. One that runs out of steps may have up to 50 meV left. The size correction (after Kumagai and Oba) uses a static permittivity of 13.3 to 16.1 by axis.", "Only the nearest neighbours are listed, so longer bonds may be left out.", "The remaining notes are on the crystal's structure and ground state.", "Er is calculated as trivalent, with its 4f electrons held in the core, so their moment and levels are left out. Its PAW file is pslibrary's, regenerated with an added f projector that was set by agreement with VASP.", "r²SCAN puts Cu's and Ag's filled d levels too high, so such a compound's gap is typically 0.6 to 1.1 eV too narrow, and can close."], "caution": "Some of these results are doubtful; see the notes after them.", "values": {"host_band_gap_eV": 2.66, "stable_charges": [2, 1, 0, -1], "transition_levels": [{"charges": "+2/+1", "above_valence_band_eV": 2.03, "below_conduction_band_eV": 0.63}, {"charges": "+1/0", "above_valence_band_eV": 2.29, "below_conduction_band_eV": 0.37}, {"charges": "0/-1", "above_valence_band_eV": 2.61, "below_conduction_band_eV": 0.05}]}, "structure": {"cell": {"a": 13.278, "b": 3.911, "c": 6.214}, "sites": [["Er", "4c", 0.1341, 0.25, 0.0003], ["Cu", "4c", 0.4556, 0.25, 0.1215], ["S", "4c", 0.2956, 0.25, 0.2595], ["S", "4c", 0.4603, 0.25, 0.744]], "relaxed_in": "r²SCAN", "starting_structure": "a measured one from the Crystallography Open Database"}, "ground_state": {"method": "r²SCAN", "program": "our DFT code", "energy_above_hull_meV_per_atom": 0, "magnetic_order_without_4f_moments": "none"}, "notes_on_the_results": {"notes": ["VASP then ran HSE06 on six of the defect's structures and on the perfect cell, with the atoms held. Those are the states that were stable in r²SCAN or might become so, and the hybrid hasn't tested any other charge. The valence-band top is the perfect cell's highest level, moved by r²SCAN's step from its k-point to the true top, and the gap of 2.7 eV is HSE06's by our DFT code. The 4f electrons of Er are held in the core, so any band edge, level or trapping that they would bring is left out.", "As the Fermi level rises through the gap, the defect's charge goes from +2 to +1, then 0, then −1. (+2/+1) lies 2.03 eV above the valence-band top and 0.63 eV below the conduction-band bottom. (+1/0) lies 2.29 eV above the valence-band top and 0.37 eV below the conduction-band bottom. (0/−1) lies 2.61 eV above the valence-band top and 0.05 eV below the conduction-band bottom.", "Counting from the valence-band top, the study from r²SCAN's energies, in the same gap, has (+2/+1) at 1.95 eV; (+1/0) unsettled at 2.41 eV. That study's energy at a charge of +1 isn't plain r²SCAN's, whose self-interaction tends to spread a carrier. The trapped electron's energy is taken from its orbital, as calculated in the same structure without that carrier. Not all of that study's levels are settled.", "At a charge of +2, it has 4 S at 2.49 to 2.60 Å and 2 Cu at 3.01 to 3.03 Å, where Cu had 4 S at 2.29 to 2.40 Å and 2 Cu at 2.74 Å, and lies 0.5 Å off the site. At a charge of +1, with one unpaired electron and 45% of the atoms' spin on two Er, it has 4 S at 2.47 to 2.58 Å, where Cu had 4 S at 2.29 to 2.40 Å and 2 Cu at 2.74 Å (of which 2 Cu are now 3.09 Å away), and lies 0.3 Å off the site. At a charge of 0, it has 4 S at 2.47 to 2.61 Å and 1 Cu at 2.98 Å, where Cu had 4 S at 2.29 to 2.40 Å and 2 Cu at 2.74 Å (of which 1 Cu is now 3.01 Å away), and lies 0.3 Å off the site. At a charge of −1, with one unpaired electron and 71% of the atoms' spin on three Er, it has 4 S at 2.51 to 2.63 Å and 2 Cu at 2.97 Å, where Cu had 4 S at 2.29 to 2.40 Å and 2 Cu at 2.74 Å, and lies 0.3 Å off the site.", "With self-interaction taken out, the study in r²SCAN traps an electron 0.70 eV from the conduction-band bottom, at a charge of +1. Methods can differ by half an eV or more on such a carrier, even on one structure.", "In r²SCAN another spin lay about as low at a charge of 0. The hybrid wasn't run with that spin, so such a charge may be more stable than it seems here.", "The level (0/−1) lies so near the conduction-band bottom that the charge −1 may not be stable. HSE06 often makes so wide a gap too narrow, by a few tenths of an eV or, in the widest, by over 2 eV, so levels may lie further from one edge or both than is given, and one just inside the true gap may be missed."]}, "run_times": {"this_property": ["Our DFT code, r²SCAN single point (16 atoms, 30 k-points): 10 s on 4 vCPUs (AMD EPYC).", "Our DFT code, HSE06 single point with band energies (16 atoms, 30 k-points, bands at 4 k-points): 2.3 min on 16 vCPUs (AMD EPYC).", "Our DFT code, r²SCAN single point with band energies (16 atoms, 64 k-points, bands at 4 k-points): 19 s on 4 vCPUs (AMD EPYC).", "Our DFT code, r²SCAN DFPT Γ-point phonons, permittivity and Born charges with their ground state (16 atoms, 48 k-points, 384-point k-mesh for the field's response in a reduced basis): 8.5 min on 16 vCPUs (AMD EPYC).", "pydefect, finite-size charge corrections, 42 runs: 1 to 7 s each on 4 vCPUs, summing to 96 s.", "Its runs, timed or not, include those on the perfect crystal, and the semilocal search for the defect's structures."]}}